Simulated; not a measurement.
{"formula": "CH4N4O2", "space_group": "Fdd2", "property": "refractive index and optical absorption", "method": {"name": "r²SCAN+rVV10 by independent particles, moved to HSE06's gap, without excitons, local fields, phonons or spin–orbit coupling", "program": "dft", "known_error": "In our tests on three crystals of molecules or rare-gas atoms the refractive index was 6 to 9% too high, partly because their relaxed cells are denser than the measured ones."}, "notes": ["Local fields, which are strong in a molecule or a molecular ion, would lower the index most along its bonds, and can halve the birefringence, though they hardly changed a carbonate's.", "The onsets rest on HSE06's gap, which is too narrow in such crystals, and leave out excitons, which lower a real edge and so take back much of that error, or reverse it. In our two tests, that gap lay 0.3 and 0.4 eV above the measured edge of absorption.", "The remaining notes are on the crystal's structure and ground state.", "In a crystal of molecules, the gap in r²SCAN+rVV10 was typically 35 to 45% narrower than by G₀W₀ in our tests."], "values": {"refractive_index_at_long_wavelengths": 1.77, "electronic_permittivity": 3.14, "refractive_index_at_589_nm": 1.82, "refractive_index_at_589_nm_by_polarisation": {"along a": 1.84, "along b": 2.01, "along c": 1.58}, "birefringence_at_long_wavelengths": 0.372, "birefringence_at_589_nm": 0.424, "abbe_number": 23, "onset_of_direct_absorption_at_1_per_μm_eV": 4.73, "onset_above_band_gap_eV": 0.28, "onset_of_direct_absorption_at_10_per_μm_eV": 4.75, "direct_absorption_at_589_nm_per_μm": 0, "efficiency_of_an_ideal_solar_cell_0.5_μm_thick_by_direct_absorption_percent": 0.0}, "structure": {"cell": {"a": 17.434, "b": 24.786, "c": 3.402}, "sites": [["C", "16b", 0.0502, 0.1326, 0], ["H", "16b", 0.0121, 0.3021, 0.6625], ["H", "16b", 0.0115, 0.0578, 0.1446], ["H", "16b", 0.0531, 0.3652, 0.7758], ["H", "16b", 0.0989, 0.0591, 0.8966], ["O", "16b", 0.0729, 0.2409, 0.9751], ["O", "16b", 0.0726, 0.4767, 0.8991], ["N", "16b", 0.0108, 0.3428, 0.6474], ["N", "16b", 0.053, 0.0791, 0.004], ["N", "16b", 0.1131, 0.1557, 0.8292], ["N", "16b", 0.1198, 0.209, 0.8197]], "relaxed_in": "r²SCAN+rVV10", "starting_structure": "a measured one from the Crystallography Open Database"}, "ground_state": {"method": "r²SCAN+rVV10", "program": "dft", "energy_above_hull_meV_per_atom": 365, "magnetic_order": "none"}, "notes_on_the_results": {"notes": ["Every transition is moved up by 1.05 eV, which makes the least direct gap 4.73 eV, as in HSE06. The band gap in HSE06 is 4.44 eV, and without phonons nothing is absorbed between the two.", "The transition across r²SCAN+rVV10's least direct gap, at Γ, is weak: its Kane energy 2|p|²/m is 0.83 eV, as a mean over polarisations (0.00 along a, 2.5 along b and 0.00 along c). The first transition at that point whose mean Kane energy is 1 eV or more lies 0.27 eV higher. But absorption is strong just above that gap, so the transition across the least direct gap doesn't describe the edge.", "Some polarisation reaches 1 per μm at 4.73 eV, and at 4.94 eV all of them do, a spread of 0.22 eV. By axis, it is first reached at 4.81 eV along a, 4.73 eV along b and 4.94 eV along c.", "Up to 12 eV, the mean ε₂, smoothed by 0.1 eV, has peaks of 6.6 at 5.5 eV, 2.3 at 6.4 eV and 2.1 at 8.2 eV.", "The remaining notes are on the crystal's structure and ground state.", "Its volume ends 6% smaller than in the measured structure from which it began. The calculation leaves out thermal and zero-point expansion."]}, "run_times": {"this_property": ["HSE06 single point with band energies (44 atoms, 24 k-points, bands at 1 k-point): 18 s on 16 vCPUs (AMD EPYC).", "r²SCAN+rVV10 single point with independent-particle optics (44 atoms, 81 k-points, 177 bands, k·p interpolation between the k-points): 55 s on 16 vCPUs (Intel Xeon).", "r²SCAN+rVV10 single point with independent-particle optics (44 atoms, 81 k-points, 1 k-point for the optics, 64 empty bands): 47 s on 16 vCPUs (Intel Xeon).", "Together these used 32 vCPU-minutes."]}}